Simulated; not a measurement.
{"formula": "InAlSb2", "space_group": "R3m", "property": "a calculation that gave no result", "of": {"calculation": "a switching path"}, "method": {"name": "a switching path, for the crystal as relaxed in r²SCAN+rVV10", "program": "The DFT code for the ground state"}, "notes": ["The remaining notes are on the crystal's structure and ground state.", "Without spin–orbit coupling, a narrow gap in r²SCAN+rVV10 of a compound of Sb, Te, Hg or Tl can be too wide as well as too narrow.", "With spin–orbit coupling a gap in r²SCAN+rVV10 is usually too narrow, so it needn't be nearer the real one than the gap without."], "structure": {"cell": {"a": 4.48, "c": 21.959}, "sites": [["In", "3a", 0, 0, 0], ["Al", "3a", 0, 0, 0.4989], ["Sb", "3a", 0, 0, 0.1285], ["Sb", "3a", 0, 0, 0.6199]], "relaxed_in": "r²SCAN+rVV10", "starting_structure": "a calculated one from the Alexandria database"}, "ground_state": {"method": "r²SCAN+rVV10", "program": "dft", "energy_above_hull_meV_per_atom": 15, "magnetic_order": "none"}, "notes_on_the_results": {"notes": ["The polarisation would be the change from a reference, a non-polar structure halfway to the reversed crystal, and each one that DFT was given couldn't be relaxed, or changed too far as it relaxed. The search found only far references, which take a large shear, or a shift of over 1.2 Å for some atom or 0.56 Å as a root mean square. A real crystal may well not switch by so long a route.", "The remaining notes are on the crystal's structure and ground state.", "The crystal lies 15 meV per atom above another structure of this formula, one from Alexandria in space group I-42d."]}, "run_times": {"this_calculation": ["The learned potential PET-OMat, screening of polarisation-switching paths (4 atoms, 2 paths): 11 s on 4 vCPUs (Intel Xeon).", "r²SCAN+rVV10 relaxation, 6 runs (4 atoms): from 6 s (384 k-points, 2 steps) to 31 s (1,936 k-points, 5 steps) on 16 vCPUs (AMD EPYC), summing to 1.7 min.", "r²SCAN+rVV10 relaxation (4 atoms, 160 k-points, 18 steps): 58 s on 4 vCPUs (AMD EPYC).", "Together these used 32 vCPU-minutes."]}}